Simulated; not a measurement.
{"material": "HfO2 with Sc on 9.38% of the cation sites and P on 9.38% of the cation sites, stress-free", "wanted": "its permittivity, stiffness and piezoelectric constants", "series": ["Fluorite oxides with 3 Sc on cation sites and 3 P on cation sites, in a cell of 32 formula units, stress-free: the host changes", "HfO2 with 3 X on cation sites and 3 P on cation sites, in a cell of 32 formula units, stress-free: the element X changes", "HfO2 with n Sc on cation sites and n P on cation sites, in a cell of 32 formula units, stress-free: the number n changes"], "method": "Plane-wave PAW DFT in our DFT code, at 0 K, in a neutral periodic cell of 32 formula units, Hf26Sc3P3O64, with a smooth cutoff centred at 570 eV (510 in HSE06). Structures were searched with the learned potential PET-MAD, and relaxed on the forces of r²SCAN+rVV10. The cations are in one fixed quasi-random arrangement. The search for the tetragonal phase leans against forms in which Hf and Zr lose their eighth bond, so such a form can lie lower. The cell's edges are relaxed and its angles held, but for the monoclinic one. Values in r²SCAN, PBEsol, LDA and HSE06 are each relaxed again in that functional, on its own lattice. Gaps are between the last filled and the first empty level on four k-points that include Γ, after a search for lower electronic states. Optical permittivities and Born charges are by perturbation theory, on k-points that our DFT code refines. The ions' harmonic response, the stiffness and the Berry phases are by finite differences on the k-point (¼, ¼, ¼), and in HSE06 on those four points.", "definitions": "Permittivities are relative and at fixed strain, stiffnesses are at fixed field, and piezoelectric constants are the proper ones. All are those of one domain, with no part from moving walls, hopping defects or a change of phase. Axes 1, 2 and 3 are x, y and z, which lie along or near each cell's a, b and c. In the polar phase a is the long axis, and c points along the polarisation as counted from the fluorite structure. The tetragonal phase has a cell like the fluorite's, and its fourfold axis is that of its largest shift, which is usually a. d33f is along c, with the plane across it clamped. A mean is a third of the trace. The effective polar frequency is that at which one vibration with all the Born charges' strength would give the ions' part of the permittivity. The shifts are means along axis 3, for a field or a strain along it, and linearity is tested only there. Coordinations are Hoppe's effective ones.", "known_errors": ["Mean errors of r²SCAN+rVV10 against measurements at room temperature, with marks that were set beforehand: monoclinic and polar fluorites' static permittivity, 17% on 4 values (mark 25%); bulk yttria-stabilised zirconia's static permittivity, 21% on 4 values (mark 20%) and 44% on 1 change with doping, which misses; doped tetragonal and cubic films' static permittivity, 41% on 6 values (mark 25%), which misses; yttria-stabilised zirconia's optical permittivity, 9% on 1 value (mark 10%).", "For HfO2 and its alloys alone, the sizes were off by these amounts: static permittivity −31 to +145% (8 values).", "For ZrO2 and its alloys alone, the sizes were off by these amounts: static permittivity −11 to +27% (6 values); optical permittivity +9% (1 value).", "Laboratories differ by up to about half on these permittivities. Stiffnesses, piezoelectric constants, strained films and uncompensated vacancies weren't checked against measurements.", "Against denser k-meshes, in one or two doped cells, the semilocal permittivities, stiffnesses and e33 moved by 0.2% at most, and the shears' e by under 2%, but the one k-point splits tetragonal HfO2's two equal principal values by up to 6%.", "In 16 polar cells VASP, along our DFT code's patterns of shifts, differed on average by 2.9% in the ions' part of ε33, 3.7% in e33 and 0.6% in C33.", "In 3 doped hafnias, the standard deviation between two or three quasi-random arrangements was 0 to 2% in the monoclinic phase's mean static permittivity, 1 to 5% in the polar one's, 18 to 39% in the tetragonal one's and 7 to 43% in e33.", "In 5 doped zirconias, the standard deviation between two or three quasi-random arrangements was 0 to 1% in the monoclinic phase's mean static permittivity, 1 to 10% in the polar one's, 2 to 7% in the tetragonal one's and 3 to 32% in e33."], "doubts": ["Some of these results are doubtful; see the notes after them."], "phases": {"polar orthorhombic (Pca2₁)": {"mean_static_permittivity": {"r²SCAN+rVV10": 22.5, "r²SCAN": 21.7, "PBEsol": 23.0, "LDA": 21.2, "HSE06": 21.0}, "static_permittivity_11_22_33": {"r²SCAN+rVV10": [19.6, 21.2, 26.6], "r²SCAN": [19.2, 21.3, 24.6], "PBEsol": [20.7, 22.5, 25.8], "LDA": [19.4, 21.6, 22.5], "HSE06": [18.7, 20.6, 23.9]}, "mean_optical_permittivity": {"r²SCAN+rVV10": 4.51, "r²SCAN": 4.47, "PBEsol": 4.9, "LDA": 4.94, "HSE06": 4.19}, "e33_C_per_m2": {"r²SCAN+rVV10": -0.95, "r²SCAN": -0.61, "PBEsol": -0.49, "LDA": -0.43, "HSE06": -0.52}, "e31_C_per_m2": {"r²SCAN+rVV10": -2.13, "r²SCAN": -1.81, "PBEsol": -1.55, "LDA": -0.82, "HSE06": -1.86}, "e32_C_per_m2": {"r²SCAN+rVV10": -1.89, "r²SCAN": -1.25, "PBEsol": -1.42, "LDA": -1.03, "HSE06": -1.2}, "e15_C_per_m2": {"r²SCAN+rVV10": -0.27, "r²SCAN": -0.18, "PBEsol": -0.14, "LDA": 0.04, "HSE06": -0.2}, "e24_C_per_m2": {"r²SCAN+rVV10": 0.64, "r²SCAN": 0.68, "PBEsol": 0.71, "LDA": 0.78, "HSE06": 0.63}, "d33_pm_per_V": {"r²SCAN+rVV10": 0.0, "r²SCAN": 0.5, "PBEsol": 1.7, "LDA": 1.0, "HSE06": 1.0}, "d31_pm_per_V": {"r²SCAN+rVV10": -8.3, "r²SCAN": -6.6, "PBEsol": -4.9, "LDA": -1.4, "HSE06": -7.0}, "d32_pm_per_V": {"r²SCAN+rVV10": -4.5, "r²SCAN": -2.2, "PBEsol": -4.1, "LDA": -3.5, "HSE06": -2.2}, "d15_pm_per_V": {"r²SCAN+rVV10": -8.0, "r²SCAN": -4.1, "PBEsol": -3.3, "LDA": 0.9, "HSE06": -4.3}, "d24_pm_per_V": {"r²SCAN+rVV10": 7.7, "r²SCAN": 8.8, "PBEsol": 9.6, "LDA": 10.1, "HSE06": 8.0}, "d33f_pm_per_V": {"r²SCAN+rVV10": -3.07, "r²SCAN": -1.69, "PBEsol": -1.28, "LDA": -0.92, "HSE06": -1.27}, "C11_C22_C33_GPa": {"r²SCAN+rVV10": [265, 295, 328], "r²SCAN": [254, 308, 323], "PBEsol": [263, 283, 315], "LDA": [302, 300, 337], "HSE06": [241, 307, 321]}, "C23_C13_C12_GPa": {"r²SCAN+rVV10": [124, 85, 91], "r²SCAN": [127, 80, 98], "PBEsol": [124, 90, 94], "LDA": [133, 107, 110], "HSE06": [126, 73, 93]}, "C44_C55_C66_GPa": {"r²SCAN+rVV10": [81, 60, 83], "r²SCAN": [79, 54, 79], "PBEsol": [74, 58, 81], "LDA": [80, 69, 91], "HSE06": [80, 52, 79]}, "Hill_bulk_and_shear_moduli_GPa": {"r²SCAN+rVV10": [157, 80], "r²SCAN": [160, 77], "PBEsol": [160, 77], "LDA": [181, 85], "HSE06": [155, 76]}, "gap_eV": {"r²SCAN+rVV10": 4.36, "r²SCAN": 4.36, "PBEsol": 3.86, "LDA": 3.88, "HSE06": 5.58}, "lattice_constants_A": {"r²SCAN+rVV10": [5.263, 5.003, 5.055], "r²SCAN": [5.292, 5.018, 5.072], "PBEsol": [5.26, 5.004, 5.054], "LDA": [5.201, 4.957, 5.008], "HSE06": [5.298, 5.023, 5.076]}, "what_explains_them_in_r²SCAN+rVV10": {"volume_per_cation_site_A3": 33.28, "density_g_per_cm3": 9.188, "by_element": {"Sc": {"coordination": 6.1, "bond_A": 2.139, "bader_charge_e": 2.13, "mean_born_charge_e": 3.95, "shift_against_O_pm_per_MV_per_cm": 0.78, "shift_against_O_pm_per_percent_of_strain": -0.99}, "Hf": {"coordination": 6.3, "bond_A": 2.113, "bader_charge_e": 2.72, "mean_born_charge_e": 5.14, "shift_against_O_pm_per_MV_per_cm": 1.15, "shift_against_O_pm_per_percent_of_strain": -0.82}, "P": {"coordination": 4.0, "bond_A": 1.564, "bader_charge_e": 3.85, "mean_born_charge_e": 4.09, "shift_against_O_pm_per_MV_per_cm": -0.32, "shift_against_O_pm_per_percent_of_strain": -0.68}, "O": {"coordination": 2.8, "bond_A": 2.006, "bader_charge_e": -1.39, "mean_born_charge_e": -2.47}}, "largest_shear_stress_that_the_held_shape_leaves_GPa": 2.1, "anions'_mean_polar_shift_A": 0.223, "effective_polar_frequency_per_cm": 293, "ions'_part_of_the_permittivity_33": {"linear": 22.1, "between fields of ±1 MV/cm": 22.1}, "with_the_ions_clamped": {"e33_C_per_m2": 0.47, "C33_GPa": 431}, "ions'_part_of_e33_C_per_m2": {"linear": -1.42, "between strains of ±0.5%": -1.5}}}, "tetragonal (P4₂/nmc)": {"mean_static_permittivity": {"r²SCAN+rVV10": 32.0, "r²SCAN": 32.8, "PBEsol": 34.7, "LDA": 33.6, "HSE06": 32.1}, "static_permittivity's_principal_values": {"r²SCAN+rVV10": [21.8, 31.4, 42.9], "r²SCAN": [22.9, 33.9, 41.7], "PBEsol": [23.4, 33.3, 47.5], "LDA": [21.9, 30.0, 48.8], "HSE06": [22.6, 32.6, 40.9]}, "mean_optical_permittivity": {"r²SCAN+rVV10": 4.53, "r²SCAN": 4.5, "PBEsol": 4.91, "LDA": 4.93, "HSE06": 4.23}, "gap_eV": {"r²SCAN+rVV10": 4.86, "r²SCAN": 4.86, "PBEsol": 4.28, "LDA": 4.27, "HSE06": 6.06}, "lattice_constants_A": {"r²SCAN+rVV10": [5.094, 5.165, 5.004], "r²SCAN": [5.11, 5.184, 5.015], "PBEsol": [5.096, 5.159, 5.005], "LDA": [5.048, 5.102, 4.965], "HSE06": [5.118, 5.179, 5.014]}, "share_of_Hf_and_Zr_with_eight_bonds_of_those_that_vacancies_allow": {"r²SCAN+rVV10": 0.65, "r²SCAN": 0.58, "PBEsol": 0.62, "LDA": 0.65, "HSE06": 0.5}, "no_value": {"r²SCAN+rVV10": "It's unstable against some strain, so nothing that rests on its stiffness is given."}, "what_explains_them_in_r²SCAN+rVV10": {"volume_per_cation_site_A3": 32.91, "density_g_per_cm3": 9.29, "by_element": {"Sc": {"coordination": 6.0, "bond_A": 2.124, "bader_charge_e": 2.14, "mean_born_charge_e": 4.01, "shift_against_O_pm_per_MV_per_cm": 1.3}, "Hf": {"coordination": 6.2, "bond_A": 2.112, "bader_charge_e": 2.73, "mean_born_charge_e": 5.19, "shift_against_O_pm_per_MV_per_cm": 1.5}, "P": {"coordination": 4.0, "bond_A": 1.561, "bader_charge_e": 3.87, "mean_born_charge_e": 4.07, "shift_against_O_pm_per_MV_per_cm": -0.62}, "O": {"coordination": 2.8, "bond_A": 2.006, "bader_charge_e": -1.39, "mean_born_charge_e": -2.49}}, "largest_shear_stress_that_the_held_shape_leaves_GPa": 0.8, "anions'_mean_tetragonal_shift_along_a_b_c_A": [0.13, 0.31, 0.05], "effective_polar_frequency_per_cm": 239, "ions'_part_of_the_permittivity_33": {"linear": 30.1, "between fields of ±1 MV/cm": 30.2}}}, "monoclinic (P2₁/c)": {"mean_static_permittivity": {"r²SCAN+rVV10": 16.8, "r²SCAN": 17.3, "PBEsol": 17.6, "LDA": 16.7, "HSE06": 16.7}, "static_permittivity's_principal_values": {"r²SCAN+rVV10": [14.8, 16.1, 19.6], "r²SCAN": [15.3, 16.4, 20.1], "PBEsol": [15.5, 16.8, 20.5], "LDA": [14.7, 16.1, 19.3], "HSE06": [14.9, 15.8, 19.5]}, "mean_optical_permittivity": {"r²SCAN+rVV10": 4.41, "r²SCAN": 4.37, "PBEsol": 4.77, "LDA": 4.81, "HSE06": 4.1}, "Hill_bulk_and_shear_moduli_GPa": {"r²SCAN+rVV10": [183, 81]}, "gap_eV": {"r²SCAN+rVV10": 4.48, "r²SCAN": 4.52, "PBEsol": 3.91, "LDA": 3.87, "HSE06": 5.7}, "lattice_constants_A": {"r²SCAN+rVV10": [5.312, 5.083, 5.123], "r²SCAN": [5.335, 5.106, 5.13], "PBEsol": [5.309, 5.086, 5.129], "LDA": [5.249, 5.029, 5.093], "HSE06": [5.339, 5.121, 5.13]}, "what_explains_them_in_r²SCAN+rVV10": {"angles_deg": [90.0, 90.0, 99.7], "volume_per_cation_site_A3": 34.09, "density_g_per_cm3": 8.97, "by_element": {"Sc": {"coordination": 5.9, "bond_A": 2.106, "bader_charge_e": 2.11, "mean_born_charge_e": 3.89, "shift_against_O_pm_per_MV_per_cm": 0.56}, "Hf": {"coordination": 6.3, "bond_A": 2.108, "bader_charge_e": 2.72, "mean_born_charge_e": 5.08, "shift_against_O_pm_per_MV_per_cm": 0.5}, "P": {"coordination": 4.5, "bond_A": 1.629, "bader_charge_e": 3.78, "mean_born_charge_e": 4.5, "shift_against_O_pm_per_MV_per_cm": 0.21}, "O": {"coordination": 2.8, "bond_A": 2.008, "bader_charge_e": -1.38, "mean_born_charge_e": -2.46}}, "largest_shear_stress_that_the_held_shape_leaves_GPa": 3.7, "effective_polar_frequency_per_cm": 351, "ions'_part_of_the_permittivity_33": {"linear": 12.1, "between fields of ±1 MV/cm": 12.1}}}}, "changes": {"from": "HfO2, stress-free", "the polar phase's mean static permittivity": {"r²SCAN+rVV10": 1.6, "r²SCAN": 0.1, "PBEsol": 0.7, "LDA": 0.1, "HSE06": 0.2, "methods_agree_on_the_sign": "too close to tell"}, "the polar phase's e33, in C/m²": {"r²SCAN+rVV10": 0.45, "r²SCAN": 0.66, "PBEsol": 0.85, "LDA": 1.04, "HSE06": 0.78, "methods_agree_on_the_sign": "yes"}, "the polar phase's d33 with its plane clamped, in pm/V": {"r²SCAN+rVV10": 0.35, "r²SCAN": 1.41, "PBEsol": 2.14, "LDA": 2.72, "HSE06": 1.84, "methods_agree_on_the_sign": "yes"}, "the tetragonal phase's mean static permittivity": {"r²SCAN+rVV10": -47.6, "r²SCAN": -89.3, "PBEsol": -50.7, "LDA": -22.6, "HSE06": -49.2, "methods_agree_on_the_sign": "yes"}, "the monoclinic phase's mean static permittivity": {"r²SCAN+rVV10": -0.5, "r²SCAN": -0.3, "PBEsol": -0.6, "LDA": -0.8, "HSE06": -0.3, "methods_agree_on_the_sign": "yes"}}, "r²SCAN+rVV10_structure_of_the_polar_phase": {"cell_A": [[10.527, 0.0, 0.0], [0.0, 10.005, 0.0], [0.0, 0.0, 10.111]], "fractional_positions": {"Sc": "0.9853 0.9823 0.9994; 0.5106 0.7503 0.7319; 0.4851 0.4929 0.4920", "Hf": "0.9820 0.0061 0.5045; 0.0107 0.7636 0.7434; 0.0108 0.7590 0.2478; 0.9732 0.4762 0.0021; 0.9892 0.5019 0.4944; 0.0105 0.2488 0.7617; 0.0270 0.2545 0.2653; 0.7644 0.9867 0.7560; 0.7693 0.9920 0.2411; 0.7312 0.7502 0.0024; 0.7235 0.7723 0.4907; 0.7635 0.4846 0.2612; 0.7389 0.2589 0.9996; 0.7489 0.2853 0.5287; 0.4800 0.9636 0.9900; 0.4903 0.0056 0.5068; 0.5146 0.7591 0.2484; 0.4909 0.4630 0.0269; 0.5088 0.2529 0.7712; 0.2676 0.9799 0.7543; 0.2519 0.9991 0.2375; 0.2353 0.7367 0.0043; 0.2315 0.7787 0.4907; 0.2644 0.4927 0.2655; 0.2226 0.2432 0.9981; 0.2516 0.2704 0.5255", "P": "0.7746 0.5491 0.7226; 0.5222 0.1944 0.2165; 0.2699 0.5459 0.7199", "O": "0.8633 0.8362 0.8709; 0.8824 0.8626 0.6221; 0.8649 0.8597 0.3729; 0.8772 0.8502 0.1258; 0.9056 0.5700 0.7987; 0.8145 0.6076 0.5837; 0.9275 0.5923 0.3250; 0.8169 0.5862 0.0680; 0.8683 0.3344 0.8838; 0.9223 0.3646 0.6210; 0.8713 0.3521 0.3823; 0.8958 0.3525 0.1378; 0.9333 0.0757 0.8222; 0.8244 0.1039 0.5833; 0.9186 0.0975 0.3302; 0.8177 0.0874 0.0714; 0.6163 0.8737 0.8691; 0.6313 0.9037 0.6209; 0.6145 0.9080 0.3707; 0.6306 0.8895 0.1213; 0.6831 0.6381 0.8021; 0.5672 0.6668 0.5589; 0.6842 0.6691 0.3113; 0.5627 0.6520 0.0617; 0.6027 0.3771 0.8947; 0.7026 0.4206 0.6824; 0.6451 0.4193 0.4156; 0.6524 0.3959 0.1278; 0.6777 0.1470 0.8328; 0.5834 0.1711 0.5745; 0.6534 0.1810 0.2885; 0.5584 0.1402 0.0758; 0.3617 0.8344 0.8714; 0.3824 0.8609 0.6187; 0.3611 0.8752 0.3687; 0.3799 0.8379 0.1198; 0.3943 0.5594 0.8008; 0.3091 0.6103 0.5846; 0.4287 0.5985 0.3191; 0.3183 0.5641 0.0769; 0.3772 0.3213 0.9192; 0.4175 0.3537 0.6307; 0.3509 0.3770 0.3986; 0.4399 0.3194 0.1822; 0.4341 0.0716 0.8193; 0.3284 0.0964 0.5794; 0.4375 0.0996 0.3000; 0.3182 0.0738 0.0616; 0.1188 0.8715 0.8744; 0.1303 0.8997 0.6252; 0.1072 0.8983 0.3727; 0.1378 0.8708 0.1264; 0.1751 0.6342 0.8032; 0.0649 0.6683 0.5684; 0.1769 0.6588 0.3277; 0.0670 0.6426 0.0674; 0.0999 0.3681 0.8974; 0.1906 0.4217 0.6720; 0.1178 0.3951 0.3987; 0.1515 0.3739 0.1450; 0.1777 0.1433 0.8263; 0.0778 0.1681 0.5794; 0.1893 0.1568 0.3425; 0.0782 0.1291 0.1053"}}, "notes_on_the_results": {"doubts": ["The methods disagree widely on the polar phase's e33, in C/m²: from -0.95 to -0.43.", "In every method the tetragonal cell has distorted with the cell's own period, and only 50 to 65% of the Hf and Zr that could have eight bonds keep them. That can halve its permittivity.", "In r²SCAN+rVV10 the tetragonal cell would deform if it were wholly free, so its permittivity is only that of a held cell. The other methods weren't tested for that."]}, "run_times": ["one phase's search with PET-MAD, and its r²SCAN+rVV10 relaxations in our DFT code, 6 runs (96 atoms): 260 to 877 s each on 8 vCPUs (AMD EPYC, Intel Xeon).", "r²SCAN+rVV10 relaxations and responses to fields and strains, for 3 phases, in our DFT code (96 atoms): 3,699 s on 16 vCPUs (AMD EPYC).", "the phases relaxed again in r²SCAN, in our DFT code, with steps from PET-MAD (96 atoms): 323 s on 8 vCPUs (Intel Xeon).", "r²SCAN relaxations and responses to fields and strains, for 3 phases, in our DFT code (96 atoms): 1,681 s on 16 vCPUs (AMD EPYC).", "the phases relaxed again in PBEsol, in our DFT code, with steps from PET-MAD (96 atoms): 125 s on 8 vCPUs (AMD EPYC).", "PBEsol relaxations and responses to fields and strains, for 3 phases, in our DFT code (96 atoms): 2,926 s on 16 vCPUs (AMD EPYC 9755).", "the phases relaxed again in LDA, in our DFT code, with steps from PET-MAD (96 atoms): 304 s on 8 vCPUs (Intel Xeon).", "LDA relaxations and responses to fields and strains, for 3 phases, in our DFT code (96 atoms): 1,546 s on 16 vCPUs (AMD EPYC).", "HSE06 relaxations and responses to fields and strains, for 3 phases, in our DFT code (96 atoms): 538 s on one H100."]}